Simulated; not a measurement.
{"material": "amorphous Al₀.₉Sr₀.₁O₁.₄₅ on 4H-SiC", "family": "amorphous insulators on GaN and silicon carbide", "design": {"channel": "4H-SiC", "host": "Al", "guest": "Sr", "share": 0.1, "nitrogen": 0}, "what": "one periodic stack of amorphous Al₀.₉Sr₀.₁O₁.₄₅ and 4H-SiC(0001), with two interfaces", "formula": "Al42Sr5C120H24O80Si120", "method": "Quenched from the melt with the learned potential PET-MAD, and partly relaxed in r²SCAN with the channel's inner planes held. The barriers use this stack's line-up, HSE06 edges for the channel, and dielectric-dependent PBE0 edges for the vibrating glass. The channel is two mirrored halves, whose backs are capped with hydrogen and face each other across a gap.", "check_against_measurements": {"summary": "Barriers for holes were compared with 18 photoemission values from three groups, mostly of simple oxides on GaN. A change of insulator within one group's values was 0.63 eV off, against 1.03 eV for predicting no change, but among the metal oxides alone it was hardly better than predicting no change. Barriers for electrons failed the same check (1.6 eV off, no better than no change), and oxynitrides, the interface's own dipole and the other properties are unchecked.", "properties": {"barrier for holes": {"bar": "missed, with an error in a change of 0.63 eV, where 0.5 was allowed and predicting no change gives 1.03", "least_change_taken_as_resolved": "0.65 eV"}}, "failed": {"barrier for electrons": "an error in a change of 1.63 eV, against a bar of 0.50 and 1.60 for predicting no change"}}, "known_limit": "Against 12 measured cases on GaN and SiC, ten of this method's conduction edges were within about 0.8 eV, as often high as low. MgO's was about 3 eV too low, and that of an oxide of Al and Ti 1.5 eV too high. So a change in the barrier for electrons between insulators was no better than predicting none.", "caveats": ["By our own rule, a cell is partly crystallised if its cations' strongest Bragg peak is over half a perfect crystal's. Glassy ones have 0.15 to 0.4 of it, and some lie between.", "The hybrid's gaps of these glasses can miss those of real films by about 2 eV either way. Silica's is 9.9 eV against a measured 8.9 (Afanas'ev and Stesmans, 2000), and MgO's barriers on GaN are 2.3 eV for holes and 0.1 for electrons, against a measured 1.2 and 2.8 (Supardan and colleagues, 2019)."], "against_photoemission": "This very pair wasn't compared. In the check's Al₂O₃ on 4H-SiC, the insulator's conduction edge over the channel's valence edge is 0.82 eV below one group's measured value, and the barrier for holes is 0.71 eV above one group's measured value. This design may miss by another amount.", "quench_ps": 13.8, "partly_crystallised": false, "strongest_bragg_peak_of_the_cations": 0.219, "barriers_ev": {"electrons": 1.371, "holes": 2.649}, "r2scan_gap_at_one_k_point_ev": 3.122, "largest_force_left_ev_angstrom": 1.093, "structure_from_learned_potential": {"lattice_angstrom": [[9.228, 5.328, 0.0], [-9.228, 5.328, 0.0], [0.0, 0.0, 45.708]], "sites_fractional": [["Si", 0.0029, 0.5049, 0.5998], ["Si", 0.1678, 0.8311, 0.5998], ["Si", 0.0073, 0.0027, 0.5956], ["Si", 0.1693, 0.3353, 0.5983], ["Si", 0.3318, 0.6659, 0.6018], ["Si", 0.3379, 0.169, 0.5998], ["Si", 0.5048, 0.5004, 0.6], ["Si", 0.6778, 0.8436, 0.6052], ["Si", 0.4999, 0.0005, 0.6016], ["Si", 0.6679, 0.3367, 0.5992], ["Si", 0.8331, 0.6671, 0.5984], ["Si", 0.834, 0.1749, 0.5981], ["C", 0.1691, 0.6678, 0.586], ["C", 0.3335, 0.999, 0.5868], ["C", 0.1724, 0.1705, 0.5845], ["C", 0.3372, 0.5028, 0.5868], ["C", 0.5047, 0.8342, 0.5893], ["C", 0.5025, 0.3345, 0.5854], ["C", 0.669, 0.6733, 0.5873], ["C", 0.8371, 0.0054, 0.587], ["C", 0.6639, 0.1676, 0.5858], ["C", 0.8354, 0.5016, 0.5855], ["C", 0.0019, 0.8319, 0.5849], ["C", 0.0029, 0.3387, 0.5856], ["Si", 0.1671, 0.6668, 0.5445], ["Si", 0.3334, 0.9996, 0.5449], ["Si", 0.1682, 0.1677, 0.5437], ["Si", 0.3343, 0.501, 0.5449], ["Si", 0.5013, 0.8331, 0.5461], ["Si", 0.5003, 0.3334, 0.5444], ["Si", 0.6666, 0.6687, 0.5452], ["Si", 0.8326, 0.0001, 0.5448], ["Si", 0.6653, 0.1665, 0.5445], ["Si", 0.8336, 0.5001, 0.5443], ["Si", 0.0005, 0.8325, 0.5438], ["Si", 0.0004, 0.3346, 0.5442], ["C", 0.1667, 0.5, 0.5308], ["C", 0.3333, 0.8333, 0.5308], ["C", 0.1667, 1.0, 0.5308], ["C", 0.3333, 0.3333, 0.5308], ["C", 0.5, 0.6667, 0.5308], ["C", 0.5, 0.1667, 0.5308], ["C", 0.6667, 0.5, 0.5308], ["C", 0.8333, 0.8333, 0.5308], ["C", 0.6667, 1.0, 0.5308], ["C", 0.8333, 0.3333, 0.5308], ["C", 0.0, 0.6667, 0.5308], ["C", 0.0, 0.1667, 0.5308], ["Si", 0.1667, 0.5, 0.4894], ["Si", 0.3333, 0.8333, 0.4894], ["Si", 0.1667, 1.0, 0.4894], ["Si", 0.3333, 0.3333, 0.4894], ["Si", 0.5, 0.6667, 0.4894], ["Si", 0.5, 0.1667, 0.4894], ["Si", 0.6667, 0.5, 0.4894], ["Si", 0.8333, 0.8333, 0.4894], ["Si", 0.6667, 1.0, 0.4894], ["Si", 0.8333, 0.3333, 0.4894], ["Si", 0.0, 0.6667, 0.4894], ["Si", 0.0, 0.1667, 0.4894], ["C", 0.1667, 0.6667, 0.4756], ["C", 0.3333, 0.0, 0.4756], ["C", 0.1667, 0.1667, 0.4756], ["C", 0.3333, 0.5, 0.4756], ["C", 0.5, 0.8333, 0.4756], ["C", 0.5, 0.3333, 0.4756], ["C", 0.6667, 0.6667, 0.4756], ["C", 0.8333, 0.0, 0.4756], ["C", 0.6667, 0.1667, 0.4756], ["C", 0.8333, 0.5, 0.4756], ["C", 0.0, 0.8333, 0.4756], ["C", 0.0, 0.3333, 0.4756], ["Si", 0.1667, 0.6667, 0.4343], ["Si", 0.3333, 0.0, 0.4343], ["Si", 0.1667, 0.1667, 0.4343], ["Si", 0.3333, 0.5, 0.4343], ["Si", 0.5, 0.8333, 0.4343], ["Si", 0.5, 0.3333, 0.4343], ["Si", 0.6667, 0.6667, 0.4343], ["Si", 0.8333, 0.0, 0.4343], ["Si", 0.6667, 0.1667, 0.4343], ["Si", 0.8333, 0.5, 0.4343], ["Si", 0.0, 0.8333, 0.4343], ["Si", 0.0, 0.3333, 0.4343], ["C", 1.0, 0.5, 0.4206], ["C", 0.1667, 0.8333, 0.4206], ["C", 0.0, 0.0, 0.4206], ["C", 0.1667, 0.3333, 0.4206], ["C", 0.3333, 0.6667, 0.4206], ["C", 0.3333, 0.1667, 0.4206], ["C", 0.5, 0.5, 0.4206], ["C", 0.6667, 0.8333, 0.4206], ["C", 0.5, 1.0, 0.4206], ["C", 0.6667, 0.3333, 0.4206], ["C", 0.8333, 0.6667, 0.4206], ["C", 0.8333, 0.1667, 0.4206], ["Si", 1.0, 0.5, 0.3792], ["Si", 0.1667, 0.8333, 0.3792], ["Si", 0.0, 0.0, 0.3792], ["Si", 0.1667, 0.3333, 0.3792], ["Si", 0.3333, 0.6667, 0.3792], ["Si", 0.3333, 0.1667, 0.3792], ["Si", 0.5, 0.5, 0.3792], ["Si", 0.6667, 0.8333, 0.3792], ["Si", 0.5, 1.0, 0.3792], ["Si", 0.6667, 0.3333, 0.3792], ["Si", 0.8333, 0.6667, 0.3792], ["Si", 0.8333, 0.1667, 0.3792], ["C", 0.1667, 0.6667, 0.3654], ["C", 0.3333, 0.0, 0.3654], ["C", 0.1667, 0.1667, 0.3654], ["C", 0.3333, 0.5, 0.3654], ["C", 0.5, 0.8333, 0.3654], ["C", 0.5, 0.3333, 0.3654], ["C", 0.6667, 0.6667, 0.3654], ["C", 0.8333, 0.0, 0.3654], ["C", 0.6667, 0.1667, 0.3654], ["C", 0.8333, 0.5, 0.3654], ["C", 0.0, 0.8333, 0.3654], ["C", 0.0, 0.3333, 0.3654], ["H", 0.1667, 0.6667, 0.342], ["H", 0.3333, 0.0, 0.342], ["H", 0.1667, 0.1667, 0.342], ["H", 0.3333, 0.5, 0.342], ["H", 0.5, 0.8333, 0.342], ["H", 0.5, 0.3333, 0.342], ["H", 0.6667, 0.6667, 0.342], ["H", 0.8333, 0.0, 0.342], ["H", 0.6667, 0.1667, 0.342], ["H", 0.8333, 0.5, 0.342], ["H", 0.0, 0.8333, 0.342], ["H", 0.0, 0.3333, 0.342], ["Si", 0.9959, 0.5002, 0.9977], ["Si", 0.1703, 0.8432, 0.9969], ["Si", 0.998, 0.002, 0.0005], ["Si", 0.1629, 0.3309, 0.9983], ["Si", 0.3329, 0.6679, 0.0007], ["Si", 0.3349, 0.1687, 0.9992], ["Si", 0.5003, 0.5051, 0.0002], ["Si", 0.668, 0.8371, 0.002], ["Si", 0.5004, 0.0013, 0.0011], ["Si", 0.668, 0.3343, 0.0005], ["Si", 0.8307, 0.6712, 0.999], ["Si", 0.8328, 0.1699, 0.0013], ["C", 0.1639, 0.6697, 0.0113], ["C", 0.3345, 0.0034, 0.0136], ["C", 0.1671, 0.1672, 0.0128], ["C", 0.3298, 0.4982, 0.013], ["C", 0.5002, 0.8342, 0.0148], ["C", 0.5011, 0.3361, 0.0129], ["C", 0.6667, 0.6701, 0.0144], ["C", 0.8333, 0.0035, 0.0146], ["C", 0.6669, 0.169, 0.0143], ["C", 0.8322, 0.5036, 0.0126], ["C", 0.9997, 0.8351, 0.0124], ["C", 0.0003, 0.3365, 0.0135], ["Si", 0.1656, 0.6673, 0.054], ["Si", 0.333, 0.0003, 0.0549], ["Si", 0.1669, 0.1668, 0.0547], ["Si", 0.3321, 0.4992, 0.0547], ["Si", 0.4999, 0.8333, 0.0557], ["Si", 0.5002, 0.3336, 0.0549], ["Si", 0.6668, 0.6672, 0.0554], ["Si", 0.8334, 0.0007, 0.0557], ["Si", 0.6667, 0.1672, 0.0555], ["Si", 0.8334, 0.5009, 0.0546], ["Si", 0.0003, 0.8334, 0.0544], ["Si", 0.0006, 0.3344, 0.0549], ["C", 0.1667, 0.5, 0.0687], ["C", 0.3333, 0.8333, 0.0687], ["C", 0.1667, 1.0, 0.0687], ["C", 0.3333, 0.3333, 0.0687], ["C", 0.5, 0.6667, 0.0687], ["C", 0.5, 0.1667, 0.0687], ["C", 0.6667, 0.5, 0.0687], ["C", 0.8333, 0.8333, 0.0687], ["C", 0.6667, 1.0, 0.0687], ["C", 0.8333, 0.3333, 0.0687], ["C", 0.0, 0.6667, 0.0687], ["C", 0.0, 0.1667, 0.0687], ["Si", 0.1667, 0.5, 0.1102], ["Si", 0.3333, 0.8333, 0.1102], ["Si", 0.1667, 1.0, 0.1102], ["Si", 0.3333, 0.3333, 0.1102], ["Si", 0.5, 0.6667, 0.1102], ["Si", 0.5, 0.1667, 0.1102], ["Si", 0.6667, 0.5, 0.1102], ["Si", 0.8333, 0.8333, 0.1102], ["Si", 0.6667, 1.0, 0.1102], ["Si", 0.8333, 0.3333, 0.1102], ["Si", 0.0, 0.6667, 0.1102], ["Si", 0.0, 0.1667, 0.1102], ["C", 0.1667, 0.6667, 0.124], ["C", 0.3333, 0.0, 0.124], ["C", 0.1667, 0.1667, 0.124], ["C", 0.3333, 0.5, 0.124], ["C", 0.5, 0.8333, 0.124], ["C", 0.5, 0.3333, 0.124], ["C", 0.6667, 0.6667, 0.124], ["C", 0.8333, 0.0, 0.124], ["C", 0.6667, 0.1667, 0.124], ["C", 0.8333, 0.5, 0.124], ["C", 0.0, 0.8333, 0.124], ["C", 0.0, 0.3333, 0.124], ["Si", 0.1667, 0.6667, 0.1653], ["Si", 0.3333, 0.0, 0.1653], ["Si", 0.1667, 0.1667, 0.1653], ["Si", 0.3333, 0.5, 0.1653], ["Si", 0.5, 0.8333, 0.1653], ["Si", 0.5, 0.3333, 0.1653], ["Si", 0.6667, 0.6667, 0.1653], ["Si", 0.8333, 0.0, 0.1653], ["Si", 0.6667, 0.1667, 0.1653], ["Si", 0.8333, 0.5, 0.1653], ["Si", 0.0, 0.8333, 0.1653], ["Si", 0.0, 0.3333, 0.1653], ["C", 1.0, 0.5, 0.1789], ["C", 0.1667, 0.8333, 0.1789], ["C", 0.0, 0.0, 0.1789], ["C", 0.1667, 0.3333, 0.1789], ["C", 0.3333, 0.6667, 0.1789], ["C", 0.3333, 0.1667, 0.1789], ["C", 0.5, 0.5, 0.1789], ["C", 0.6667, 0.8333, 0.1789], ["C", 0.5, 1.0, 0.1789], ["C", 0.6667, 0.3333, 0.1789], ["C", 0.8333, 0.6667, 0.1789], ["C", 0.8333, 0.1667, 0.1789], ["Si", 1.0, 0.5, 0.2203], ["Si", 0.1667, 0.8333, 0.2203], ["Si", 0.0, 0.0, 0.2203], ["Si", 0.1667, 0.3333, 0.2203], ["Si", 0.3333, 0.6667, 0.2203], ["Si", 0.3333, 0.1667, 0.2203], ["Si", 0.5, 0.5, 0.2203], ["Si", 0.6667, 0.8333, 0.2203], ["Si", 0.5, 1.0, 0.2203], ["Si", 0.6667, 0.3333, 0.2203], ["Si", 0.8333, 0.6667, 0.2203], ["Si", 0.8333, 0.1667, 0.2203], ["C", 0.1667, 0.6667, 0.2341], ["C", 0.3333, 0.0, 0.2341], ["C", 0.1667, 0.1667, 0.2341], ["C", 0.3333, 0.5, 0.2341], ["C", 0.5, 0.8333, 0.2341], ["C", 0.5, 0.3333, 0.2341], ["C", 0.6667, 0.6667, 0.2341], ["C", 0.8333, 0.0, 0.2341], ["C", 0.6667, 0.1667, 0.2341], ["C", 0.8333, 0.5, 0.2341], ["C", 0.0, 0.8333, 0.2341], ["C", 0.0, 0.3333, 0.2341], ["H", 0.1667, 0.6667, 0.2575], ["H", 0.3333, 0.0, 0.2575], ["H", 0.1667, 0.1667, 0.2575], ["H", 0.3333, 0.5, 0.2575], ["H", 0.5, 0.8333, 0.2575], ["H", 0.5, 0.3333, 0.2575], ["H", 0.6667, 0.6667, 0.2575], ["H", 0.8333, 0.0, 0.2575], ["H", 0.6667, 0.1667, 0.2575], ["H", 0.8333, 0.5, 0.2575], ["H", 0.0, 0.8333, 0.2575], ["H", 0.0, 0.3333, 0.2575], ["O", 0.5893, 0.6685, 0.7695], ["O", 0.5317, 0.8697, 0.7454], ["O", 0.3497, 0.1752, 0.963], ["O", 0.5131, 0.3425, 0.686], ["O", 0.5591, 0.4059, 0.7918], ["O", 0.2697, 0.2576, 0.8291], ["Al", 0.3894, 0.8494, 0.8893], ["Sr", 0.2236, 0.5365, 0.922], ["O", 0.6698, 0.8459, 0.9647], ["Al", 0.9975, 0.8269, 0.6486], ["Al", 0.563, 0.9224, 0.8383], ["O", 0.266, 0.357, 0.7789], ["Al", 0.0956, 0.8708, 0.8821], ["O", 0.8518, 0.7077, 0.7857], ["O", 0.1239, 0.4798, 0.6846], ["O", 0.1464, 0.811, 0.6366], ["Al", 0.8414, 0.1985, 0.8178], ["O", 0.1568, 0.0258, 0.9052], ["O", 0.2, 0.1703, 0.6817], ["O", 0.977, 0.0068, 0.9647], ["Al", 0.2659, 0.3428, 0.7405], ["O", 0.7251, 0.7364, 0.9158], ["O", 0.2332, 0.8416, 0.9046], ["Al", 0.4527, 0.6693, 0.7495], ["O", 0.8262, 0.1994, 0.6334], ["O", 0.641, 0.6366, 0.6812], ["O", 0.8816, 0.2455, 0.8547], ["O", 0.4289, 0.0737, 0.7823], ["O", 0.5108, 0.5155, 0.9649], ["Al", 0.5548, 0.3499, 0.7243], ["O", 0.1829, 0.8746, 0.9621], ["Sr", 0.8204, 0.9243, 0.7793], ["O", 0.9715, 0.4788, 0.9621], ["O", 0.3395, 0.1701, 0.6351], ["O", 0.315, 0.6738, 0.7698], ["Al", 0.3632, 0.1778, 0.673], ["O", 0.3616, 0.0306, 0.6901], ["Al", 0.7622, 0.8164, 0.6798], ["O", 0.8911, 0.0353, 0.9172], ["O", 0.9442, 0.1045, 0.6752], ["O", 0.7118, 0.8783, 0.642], ["Al", 0.1493, 0.1944, 0.7995], ["O", 0.1342, 0.5841, 0.8193], ["Al", 0.8824, 0.5544, 0.7146], ["Al", 0.6527, 0.4977, 0.6615], ["O", 0.1651, 0.3226, 0.6339], ["O", 0.365, 0.4604, 0.8855], ["O", 0.0474, 0.6979, 0.7017], ["Al", 0.1621, 0.6356, 0.664], ["O", 0.9287, 0.428, 0.7329], ["Al", 0.0944, 0.1609, 0.6522], ["O", 0.6827, 0.3566, 0.6353], ["Al", 0.4448, 0.9411, 0.6727], ["O", 0.9803, 0.1718, 0.8045], ["Al", 0.51, 0.4199, 0.8826], ["Al", 0.0019, 0.343, 0.7074], ["O", 0.8361, 0.1771, 0.9647], ["Al", 0.1403, 0.6396, 0.8553], ["Al", 0.4107, 0.8889, 0.7719], ["Al", 0.8344, 0.3213, 0.9428], ["O", 0.1404, 0.0432, 0.7824], ["O", 0.5247, 0.2829, 0.8664], ["Al", 0.3996, 0.4058, 0.8081], ["O", 0.0882, 0.2476, 0.7243], ["Al", 0.9838, 0.1747, 0.9432], ["O", 0.0303, 0.9977, 0.6314], ["Al", 0.2616, 0.9875, 0.9305], ["O", 0.5076, 0.9924, 0.9658], ["Al", 0.505, 0.8405, 0.9511], ["Al", 0.9046, 0.3442, 0.8859], ["Al", 0.7971, 0.2823, 0.7539], ["Al", 0.8289, 0.8853, 0.9402], ["Al", 0.8373, 0.3765, 0.6565], ["O", 0.8138, 0.6823, 0.9629], ["O", 0.4504, 0.1159, 0.9186], ["O", 0.7984, 0.1277, 0.7449], ["Al", 0.7406, 0.7648, 0.876], ["O", 0.8368, 0.2628, 0.6852], ["O", 0.6242, 0.2587, 0.7455], ["O", 0.4193, 0.8392, 0.8115], ["O", 0.27, 0.8863, 0.7488], ["Sr", 0.3684, 0.5135, 0.6735], ["O", 0.3031, 0.6524, 0.6372], ["Al", 0.2673, 0.0587, 0.7551], ["O", 0.981, 0.3109, 0.9185], ["O", 0.4986, 0.0016, 0.6371], ["Sr", 0.0584, 0.1431, 0.8724], ["O", 0.6096, 0.8085, 0.8593], ["O", 0.9273, 0.861, 0.8702], ["O", 0.3537, 0.6822, 0.9654], ["O", 0.3775, 0.5171, 0.7266], ["O", 0.1438, 0.3119, 0.9625], ["O", 0.3017, 0.7788, 0.6863], ["O", 0.5183, 0.4909, 0.6351], ["O", 0.7943, 0.9122, 0.7145], ["Al", 0.4538, 0.617, 0.8613], ["Sr", 0.0838, 0.7836, 0.7988], ["Al", 0.3087, 0.6434, 0.8073], ["O", 0.6195, 0.9902, 0.6875], ["Al", 0.5104, 0.2663, 0.9419], ["O", 0.1309, 0.7986, 0.8511], ["O", 0.5753, 0.4238, 0.9195], ["O", 0.6724, 0.3218, 0.9633], ["O", 0.3705, 0.2488, 0.739], ["O", 0.764, 0.2836, 0.7929], ["Al", 0.6894, 0.5813, 0.7716], ["Al", 0.0292, 0.0458, 0.7048], ["Al", 0.6818, 0.9836, 0.7235], ["O", 0.9989, 0.5092, 0.6366], ["O", 0.9496, 0.8705, 0.6809], ["O", 0.7159, 0.5237, 0.7353], ["O", 0.8, 0.4889, 0.6803], ["O", 0.4774, 0.8066, 0.9152], ["O", 0.6178, 0.5859, 0.8647], ["O", 0.7388, 0.2813, 0.9065], ["Al", 0.579, 0.2485, 0.7845], ["O", 0.4055, 0.5632, 0.8233], ["O", 0.3245, 0.6905, 0.8667], ["Al", 0.564, 0.1731, 0.8867], ["O", 0.5152, 0.0049, 0.8682], ["Al", 0.7798, 0.0938, 0.6653], ["Al", 0.2066, 0.8629, 0.711], ["Al", 0.655, 0.5868, 0.9402], ["O", 0.8389, 0.6762, 0.6346], ["O", 0.7025, 0.0205, 0.8148], ["O", 0.0298, 0.5256, 0.8824], ["O", 0.1321, 0.9834, 0.725]]}, "structure_after_r2scan": {"lattice_angstrom": [[9.228, 5.328, 0.0], [-9.228, 5.328, 0.0], [0.0, 0.0, 45.708]], "sites_fractional": [["Si", 0.0017, 0.5015, 0.599], ["Si", 0.1668, 0.8333, 0.5996], ["Si", 0.0043, 0.0036, 0.5956], ["Si", 0.1705, 0.3329, 0.5985], ["Si", 0.3317, 0.662, 0.6016], ["Si", 0.3391, 0.1666, 0.5995], ["Si", 0.5088, 0.499, 0.6006], ["Si", 0.6744, 0.8441, 0.6023], ["Si", 0.4977, 0.9952, 0.6021], ["Si", 0.6692, 0.3332, 0.599], ["Si", 0.8325, 0.6656, 0.5985], ["Si", 0.8361, 0.1703, 0.5978], ["C", 0.1687, 0.6671, 0.5865], ["C", 0.3347, 0.9978, 0.5864], ["C", 0.1726, 0.1685, 0.5847], ["C", 0.3389, 0.5002, 0.5872], ["C", 0.5003, 0.8308, 0.588], ["C", 0.5039, 0.3331, 0.5854], ["C", 0.6689, 0.6718, 0.5869], ["C", 0.8371, 0.0043, 0.5849], ["C", 0.6646, 0.1637, 0.5865], ["C", 0.8351, 0.5002, 0.5854], ["C", 0.0004, 0.8329, 0.585], ["C", 0.0038, 0.3365, 0.5853], ["Si", 0.1673, 0.6669, 0.5448], ["Si", 0.3338, 0.9993, 0.5449], ["Si", 0.1682, 0.1673, 0.5439], ["Si", 0.335, 0.5004, 0.5451], ["Si", 0.4997, 0.8324, 0.5457], ["Si", 0.5006, 0.3332, 0.5445], ["Si", 0.6665, 0.668, 0.5451], ["Si", 0.8332, 0.0004, 0.544], ["Si", 0.6651, 0.1655, 0.5448], ["Si", 0.8335, 0.4999, 0.5442], ["Si", 0.9999, 0.8328, 0.544], ["Si", 0.0007, 0.334, 0.5442], ["C", 0.1667, 0.5, 0.5308], ["C", 0.3333, 0.8333, 0.5308], ["C", 0.1667, 1.0, 0.5308], ["C", 0.3333, 0.3333, 0.5308], ["C", 0.5, 0.6667, 0.5308], ["C", 0.5, 0.1667, 0.5308], ["C", 0.6667, 0.5, 0.5308], ["C", 0.8333, 0.8333, 0.5308], ["C", 0.6667, 1.0, 0.5308], ["C", 0.8333, 0.3333, 0.5308], ["C", 0.0, 0.6667, 0.5308], ["C", 0.0, 0.1667, 0.5308], ["Si", 0.1667, 0.5, 0.4894], ["Si", 0.3333, 0.8333, 0.4894], ["Si", 0.1667, 1.0, 0.4894], ["Si", 0.3333, 0.3333, 0.4894], ["Si", 0.5, 0.6667, 0.4894], ["Si", 0.5, 0.1667, 0.4894], ["Si", 0.6667, 0.5, 0.4894], ["Si", 0.8333, 0.8333, 0.4894], ["Si", 0.6667, 1.0, 0.4894], ["Si", 0.8333, 0.3333, 0.4894], ["Si", 0.0, 0.6667, 0.4894], ["Si", 0.0, 0.1667, 0.4894], ["C", 0.1667, 0.6667, 0.4756], ["C", 0.3333, 0.0, 0.4756], ["C", 0.1667, 0.1667, 0.4756], ["C", 0.3333, 0.5, 0.4756], ["C", 0.5, 0.8333, 0.4756], ["C", 0.5, 0.3333, 0.4756], ["C", 0.6667, 0.6667, 0.4756], ["C", 0.8333, 0.0, 0.4756], ["C", 0.6667, 0.1667, 0.4756], ["C", 0.8333, 0.5, 0.4756], ["C", 0.0, 0.8333, 0.4756], ["C", 0.0, 0.3333, 0.4756], ["Si", 0.1667, 0.6667, 0.4343], ["Si", 0.3333, 0.0, 0.4343], ["Si", 0.1667, 0.1667, 0.4343], ["Si", 0.3333, 0.5, 0.4343], ["Si", 0.5, 0.8333, 0.4343], ["Si", 0.5, 0.3333, 0.4343], ["Si", 0.6667, 0.6667, 0.4343], ["Si", 0.8333, 0.0, 0.4343], ["Si", 0.6667, 0.1667, 0.4343], ["Si", 0.8333, 0.5, 0.4343], ["Si", 0.0, 0.8333, 0.4343], ["Si", 0.0, 0.3333, 0.4343], ["C", 1.0, 0.5, 0.4206], ["C", 0.1667, 0.8333, 0.4206], ["C", 0.0, 0.0, 0.4206], ["C", 0.1667, 0.3333, 0.4206], ["C", 0.3333, 0.6667, 0.4206], ["C", 0.3333, 0.1667, 0.4206], ["C", 0.5, 0.5, 0.4206], ["C", 0.6667, 0.8333, 0.4206], ["C", 0.5, 1.0, 0.4206], ["C", 0.6667, 0.3333, 0.4206], ["C", 0.8333, 0.6667, 0.4206], ["C", 0.8333, 0.1667, 0.4206], ["Si", 1.0, 0.5, 0.3792], ["Si", 0.1667, 0.8333, 0.3792], ["Si", 0.0, 0.0, 0.3792], ["Si", 0.1667, 0.3333, 0.3792], ["Si", 0.3333, 0.6667, 0.3792], ["Si", 0.3333, 0.1667, 0.3792], ["Si", 0.5, 0.5, 0.3792], ["Si", 0.6667, 0.8333, 0.3792], ["Si", 0.5, 1.0, 0.3792], ["Si", 0.6667, 0.3333, 0.3792], ["Si", 0.8333, 0.6667, 0.3792], ["Si", 0.8333, 0.1667, 0.3792], ["C", 0.1667, 0.6667, 0.3654], ["C", 0.3333, 0.0, 0.3654], ["C", 0.1667, 0.1667, 0.3654], ["C", 0.3333, 0.5, 0.3654], ["C", 0.5, 0.8333, 0.3654], ["C", 0.5, 0.3333, 0.3654], ["C", 0.6667, 0.6667, 0.3654], ["C", 0.8333, 0.0, 0.3654], ["C", 0.6667, 0.1667, 0.3654], ["C", 0.8333, 0.5, 0.3654], ["C", 0.0, 0.8333, 0.3654], ["C", 0.0, 0.3333, 0.3654], ["H", 0.1667, 0.6667, 0.342], ["H", 0.3333, 0.0, 0.342], ["H", 0.1667, 0.1667, 0.342], ["H", 0.3333, 0.5, 0.342], ["H", 0.5, 0.8333, 0.342], ["H", 0.5, 0.3333, 0.342], ["H", 0.6667, 0.6667, 0.342], ["H", 0.8333, 0.0, 0.342], ["H", 0.6667, 0.1667, 0.342], ["H", 0.8333, 0.5, 0.342], ["H", 0.0, 0.8333, 0.342], ["H", 0.0, 0.3333, 0.342], ["Si", 0.9943, 0.4956, 0.9976], ["Si", 0.1689, 0.8394, 0.9971], ["Si", 0.9968, 0.9982, 0.0009], ["Si", 0.1609, 0.3266, 0.9984], ["Si", 0.3309, 0.6642, 0.0008], ["Si", 0.3342, 0.1664, 0.9995], ["Si", 0.4987, 0.5016, 0.0002], ["Si", 0.6664, 0.8336, 0.002], ["Si", 0.4988, 0.9973, 0.001], ["Si", 0.6662, 0.3301, 0.0007], ["Si", 0.8294, 0.6679, 0.9991], ["Si", 0.8311, 0.1656, 0.0017], ["C", 0.1623, 0.6661, 0.0113], ["C", 0.3334, 0.0004, 0.0136], ["C", 0.166, 0.1641, 0.0131], ["C", 0.3283, 0.495, 0.013], ["C", 0.4986, 0.8309, 0.0149], ["C", 0.5005, 0.3339, 0.0132], ["C", 0.6655, 0.6671, 0.0144], ["C", 0.8319, 0.0001, 0.0148], ["C", 0.6652, 0.1652, 0.0144], ["C", 0.8311, 0.5005, 0.0123], ["C", 0.9987, 0.8317, 0.0125], ["C", 0.9987, 0.333, 0.0136], ["Si", 0.1651, 0.6664, 0.0539], ["Si", 0.3329, 0.9997, 0.0548], ["Si", 0.1667, 0.1662, 0.0547], ["Si", 0.3318, 0.4984, 0.0547], ["Si", 0.4998, 0.8328, 0.0556], ["Si", 0.5002, 0.3333, 0.0549], ["Si", 0.6665, 0.6667, 0.0554], ["Si", 0.833, 0.0001, 0.0557], ["Si", 0.6663, 0.1664, 0.0555], ["Si", 0.8331, 0.5004, 0.0545], ["Si", 0.0, 0.8327, 0.0544], ["Si", 0.0004, 0.3339, 0.0548], ["C", 0.1667, 0.5, 0.0687], ["C", 0.3333, 0.8333, 0.0687], ["C", 0.1667, 1.0, 0.0687], ["C", 0.3333, 0.3333, 0.0687], ["C", 0.5, 0.6667, 0.0687], ["C", 0.5, 0.1667, 0.0687], ["C", 0.6667, 0.5, 0.0687], ["C", 0.8333, 0.8333, 0.0687], ["C", 0.6667, 1.0, 0.0687], ["C", 0.8333, 0.3333, 0.0687], ["C", 0.0, 0.6667, 0.0687], ["C", 0.0, 0.1667, 0.0687], ["Si", 0.1667, 0.5, 0.1102], ["Si", 0.3333, 0.8333, 0.1102], ["Si", 0.1667, 1.0, 0.1102], ["Si", 0.3333, 0.3333, 0.1102], ["Si", 0.5, 0.6667, 0.1102], ["Si", 0.5, 0.1667, 0.1102], ["Si", 0.6667, 0.5, 0.1102], ["Si", 0.8333, 0.8333, 0.1102], ["Si", 0.6667, 1.0, 0.1102], ["Si", 0.8333, 0.3333, 0.1102], ["Si", 0.0, 0.6667, 0.1102], ["Si", 0.0, 0.1667, 0.1102], ["C", 0.1667, 0.6667, 0.124], ["C", 0.3333, 0.0, 0.124], ["C", 0.1667, 0.1667, 0.124], ["C", 0.3333, 0.5, 0.124], ["C", 0.5, 0.8333, 0.124], ["C", 0.5, 0.3333, 0.124], ["C", 0.6667, 0.6667, 0.124], ["C", 0.8333, 0.0, 0.124], ["C", 0.6667, 0.1667, 0.124], ["C", 0.8333, 0.5, 0.124], ["C", 0.0, 0.8333, 0.124], ["C", 0.0, 0.3333, 0.124], ["Si", 0.1667, 0.6667, 0.1653], ["Si", 0.3333, 0.0, 0.1653], ["Si", 0.1667, 0.1667, 0.1653], ["Si", 0.3333, 0.5, 0.1653], ["Si", 0.5, 0.8333, 0.1653], ["Si", 0.5, 0.3333, 0.1653], ["Si", 0.6667, 0.6667, 0.1653], ["Si", 0.8333, 0.0, 0.1653], ["Si", 0.6667, 0.1667, 0.1653], ["Si", 0.8333, 0.5, 0.1653], ["Si", 0.0, 0.8333, 0.1653], ["Si", 0.0, 0.3333, 0.1653], ["C", 1.0, 0.5, 0.1789], ["C", 0.1667, 0.8333, 0.1789], ["C", 0.0, 0.0, 0.1789], ["C", 0.1667, 0.3333, 0.1789], ["C", 0.3333, 0.6667, 0.1789], ["C", 0.3333, 0.1667, 0.1789], ["C", 0.5, 0.5, 0.1789], ["C", 0.6667, 0.8333, 0.1789], ["C", 0.5, 1.0, 0.1789], ["C", 0.6667, 0.3333, 0.1789], ["C", 0.8333, 0.6667, 0.1789], ["C", 0.8333, 0.1667, 0.1789], ["Si", 1.0, 0.5, 0.2203], ["Si", 0.1667, 0.8333, 0.2203], ["Si", 0.0, 0.0, 0.2203], ["Si", 0.1667, 0.3333, 0.2203], ["Si", 0.3333, 0.6667, 0.2203], ["Si", 0.3333, 0.1667, 0.2203], ["Si", 0.5, 0.5, 0.2203], ["Si", 0.6667, 0.8333, 0.2203], ["Si", 0.5, 1.0, 0.2203], ["Si", 0.6667, 0.3333, 0.2203], ["Si", 0.8333, 0.6667, 0.2203], ["Si", 0.8333, 0.1667, 0.2203], ["C", 0.1667, 0.6667, 0.2341], ["C", 0.3333, 0.0, 0.2341], ["C", 0.1667, 0.1667, 0.2341], ["C", 0.3333, 0.5, 0.2341], ["C", 0.5, 0.8333, 0.2341], ["C", 0.5, 0.3333, 0.2341], ["C", 0.6667, 0.6667, 0.2341], ["C", 0.8333, 0.0, 0.2341], ["C", 0.6667, 0.1667, 0.2341], ["C", 0.8333, 0.5, 0.2341], ["C", 0.0, 0.8333, 0.2341], ["C", 0.0, 0.3333, 0.2341], ["H", 0.1667, 0.6667, 0.2575], ["H", 0.3333, 0.0, 0.2575], ["H", 0.1667, 0.1667, 0.2575], ["H", 0.3333, 0.5, 0.2575], ["H", 0.5, 0.8333, 0.2575], ["H", 0.5, 0.3333, 0.2575], ["H", 0.6667, 0.6667, 0.2575], ["H", 0.8333, 0.0, 0.2575], ["H", 0.6667, 0.1667, 0.2575], ["H", 0.8333, 0.5, 0.2575], ["H", 0.0, 0.8333, 0.2575], ["H", 0.0, 0.3333, 0.2575], ["O", 0.568, 0.6182, 0.7723], ["O", 0.53, 0.8359, 0.7477], ["O", 0.3505, 0.174, 0.9637], ["O", 0.5128, 0.3181, 0.6859], ["O", 0.5511, 0.3686, 0.7936], ["O", 0.2605, 0.2289, 0.8296], ["Al", 0.3796, 0.8249, 0.8891], ["Sr", 0.2132, 0.5204, 0.9241], ["O", 0.6674, 0.8406, 0.9648], ["Al", 0.9907, 0.8345, 0.6469], ["Al", 0.5525, 0.896, 0.8385], ["O", 0.2608, 0.3293, 0.7795], ["Al", 0.084, 0.8463, 0.8807], ["O", 0.8384, 0.671, 0.7873], ["O", 0.0792, 0.4218, 0.6828], ["O", 0.1435, 0.8261, 0.6354], ["Al", 0.8355, 0.1683, 0.8182], ["O", 0.1508, 0.0028, 0.9035], ["O", 0.2019, 0.1637, 0.6798], ["O", 0.9737, 0.9986, 0.9651], ["Al", 0.2634, 0.3183, 0.7411], ["O", 0.7179, 0.7216, 0.916], ["O", 0.2224, 0.8154, 0.9042], ["Al", 0.4433, 0.6358, 0.7515], ["O", 0.8397, 0.1855, 0.6338], ["O", 0.6708, 0.6143, 0.6849], ["O", 0.8757, 0.2209, 0.8548], ["O", 0.4212, 0.0402, 0.7827], ["O", 0.5086, 0.5119, 0.9649], ["Al", 0.5475, 0.3147, 0.724], ["O", 0.1795, 0.8661, 0.962], ["Sr", 0.8076, 0.8839, 0.7816], ["O", 0.9695, 0.4701, 0.9619], ["O", 0.3488, 0.1658, 0.6344], ["O", 0.3038, 0.6425, 0.7704], ["Al", 0.3608, 0.1555, 0.6717], ["O", 0.3488, 0.0021, 0.6892], ["Al", 0.8212, 0.7423, 0.7028], ["O", 0.8896, 0.0206, 0.9175], ["O", 0.9369, 0.0985, 0.6806], ["O", 0.7, 0.8877, 0.6369], ["Al", 0.1425, 0.164, 0.7995], ["O", 0.1243, 0.5537, 0.8201], ["Al", 0.8712, 0.5047, 0.7171], ["Al", 0.6678, 0.4806, 0.6609], ["O", 0.1683, 0.3213, 0.6342], ["O", 0.352, 0.4312, 0.8859], ["O", 0.9971, 0.6861, 0.7139], ["Al", 0.1499, 0.5822, 0.6618], ["O", 0.9163, 0.3793, 0.7325], ["Al", 0.0796, 0.1641, 0.654], ["O", 0.6897, 0.3476, 0.6352], ["Al", 0.42, 0.9004, 0.6723], ["O", 0.972, 0.1384, 0.8048], ["Al", 0.5014, 0.3964, 0.8836], ["Al", 0.9584, 0.2653, 0.7055], ["O", 0.833, 0.1684, 0.9651], ["Al", 0.1287, 0.6133, 0.8556], ["Al", 0.4012, 0.8559, 0.772], ["Al", 0.831, 0.3105, 0.9431], ["O", 0.1385, 0.0139, 0.7833], ["O", 0.5179, 0.2609, 0.8671], ["Al", 0.3928, 0.3775, 0.8089], ["O", 0.0868, 0.2158, 0.726], ["Al", 0.9784, 0.1604, 0.9438], ["O", 0.0144, 0.0036, 0.632], ["Al", 0.252, 0.963, 0.929], ["O", 0.5061, 0.9857, 0.9657], ["Al", 0.5022, 0.8324, 0.9511], ["Al", 0.8946, 0.3199, 0.8859], ["Al", 0.7825, 0.2358, 0.7528], ["Al", 0.8247, 0.8703, 0.9408], ["Al", 0.8374, 0.3437, 0.6566], ["O", 0.8115, 0.6784, 0.9628], ["O", 0.4404, 0.0958, 0.9187], ["O", 0.7963, 0.0959, 0.7381], ["Al", 0.7306, 0.7433, 0.8764], ["O", 0.786, 0.2072, 0.6838], ["O", 0.6124, 0.22, 0.7455], ["O", 0.4094, 0.8087, 0.8119], ["O", 0.2651, 0.8583, 0.7481], ["Sr", 0.3927, 0.5077, 0.6741], ["O", 0.3063, 0.6399, 0.6377], ["Al", 0.2684, 0.0331, 0.7563], ["O", 0.9751, 0.2953, 0.9187], ["O", 0.4933, 0.9849, 0.6381], ["Sr", 0.0649, 0.1333, 0.8725], ["O", 0.5963, 0.7818, 0.8596], ["O", 0.9166, 0.8357, 0.8698], ["O", 0.3496, 0.6766, 0.9655], ["O", 0.3696, 0.4924, 0.7264], ["O", 0.1386, 0.3036, 0.9627], ["O", 0.2515, 0.7394, 0.6853], ["O", 0.533, 0.49, 0.6356], ["O", 0.7879, 0.8525, 0.7255], ["Al", 0.4421, 0.5895, 0.8621], ["Sr", 0.075, 0.7497, 0.7977], ["Al", 0.2983, 0.6126, 0.808], ["O", 0.5921, 0.9235, 0.6877], ["Al", 0.5062, 0.2478, 0.9422], ["O", 0.1223, 0.7732, 0.8504], ["O", 0.5704, 0.4073, 0.9203], ["O", 0.6703, 0.3134, 0.9634], ["O", 0.3695, 0.2261, 0.7401], ["O", 0.7561, 0.2445, 0.7918], ["Al", 0.6773, 0.5412, 0.7735], ["Al", 0.0545, 0.0495, 0.7054], ["Al", 0.6735, 0.9303, 0.7224], ["O", 0.9972, 0.4966, 0.6358], ["O", 0.9699, 0.8735, 0.6824], ["O", 0.7063, 0.4853, 0.7368], ["O", 0.8113, 0.464, 0.6807], ["O", 0.4728, 0.7929, 0.9154], ["O", 0.6075, 0.5624, 0.8659], ["O", 0.7295, 0.2575, 0.9069], ["Al", 0.5716, 0.2139, 0.7847], ["O", 0.3937, 0.5325, 0.8244], ["O", 0.3122, 0.6625, 0.8677], ["Al", 0.5551, 0.1488, 0.8871], ["O", 0.5042, 0.9809, 0.868], ["Al", 0.7475, 0.0404, 0.6621], ["Al", 0.1824, 0.8354, 0.7119], ["Al", 0.6507, 0.5728, 0.9404], ["O", 0.8404, 0.6712, 0.6347], ["O", 0.694, 0.9918, 0.8155], ["O", 0.0131, 0.5026, 0.8823], ["O", 0.1405, 0.9742, 0.7258]]}, "definitions": "The barrier for holes is the channel's valence edge less the insulator's, and that for electrons is the insulator's conduction edge less the channel's. By our own rule, the glass's valence edge passes over one filled level for every 20 anions, which in oxides usually puts it 0.2 to 0.7 eV under the highest, and with nitrogen can put it further. Its conduction edge passes over up to as many empty levels that are spread over fewer than ten atoms.", "run_times": ["r²SCAN and HSE06 on the channel's crystal (8 atoms): 8 s on 16 vCPUs (Intel Xeon).", "melt, quench and vibrations of the glass with PET-MAD, 6 runs (120 atoms): 1,367 to 4,129 s each on 4 vCPUs (AMD EPYC, Intel Xeon).", "r²SCAN relaxation of the glass in the DFT code, 6 runs (120 atoms): 89 to 369 s each on 16 vCPUs (AMD EPYC, Intel Xeon).", "levels of the glass in the DFT code, once with HSE06 and twice with dielectric-dependent PBE0, 6 runs (120 atoms): 145 to 418 s each on 16 vCPUs (AMD EPYC, Intel Xeon).", "melt and quench of the insulator on the channel with PET-MAD, 10 runs (295 atoms): 762 to 1,930 s each on 16 vCPUs (AMD EPYC, Intel Xeon).", "r²SCAN relaxation of the stack in the DFT code, 10 runs (391 atoms): 172 to 510 s each on 16 vCPUs (AMD EPYC, Intel Xeon)."]}